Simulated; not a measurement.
{"formula": "Ra2CeNbO6", "space_group": "C2/m", "property": "effective masses", "method": {"name": "r²SCAN+U without spin–orbit coupling or phonons, as the bare bands' conductivity masses, averaged over each edge's carriers at 300 K", "program": "The DFT code and BoltzTraP2 26.3.1"}, "notes": ["A carrier's mass is the harmonic mean over directions.", "The distance to the next band is the least at one k-point, among the states within 0.1 eV of the edge.", "A density-of-states mass is that of one band with both spins which would hold as many carriers.", "Spin–orbit coupling on its heavy atoms can change the masses markedly.", "The moments are held in their order, which a real crystal may have lost at 300 K. Another order, even of nearly the same energy, can halve or double a heavy mass.", "Values are capped at 50 mₑ. A heavier mass is only rough, and the interpolation's noise can make it far too light.", "These masses can depend strongly on the U, and with the same U two codes differed by a quarter in one of our tests. Real carriers in such a crystal may hop as small polarons, which are left out.", "Coordinates of k are in the reciprocal axes of the conventional cell.", "The remaining notes are on the crystal's structure and ground state.", "Nearly all the compounds of Ra from which the hull is built are copies of like elements' compounds, so a missing competing phase is likelier than usual.", "In our tests on UO₂, CeO₂ and CeF₃, the gap in r²SCAN+U was about 1 to 3 eV too narrow (against the measured gaps in Chen and Kaltsoyannis, J. Phys. Chem. C 126, 11426, 2022; Lukens et al., Chemical Science, 2023; and Itoh et al., Journal of Luminescence, 2009).", "r²SCAN+U can choose the wrong magnetic order, or give one to a crystal that really has none."], "caution": "Some of these results are doubtful; see the notes after them.", "structure": {"cell": {"a": 10.666, "b": 6.156, "c": 6.177, "beta": 125.32}, "sites": [["Ra", "4i", 0.2496, 0, 0.7489], ["Ce", "2a", 0, 0, 0], ["Nb", "2d", 0, 0.5, 0.5], ["O", "4i", 0.2708, 0, 0.2389], ["O", "8j", 0.0164, 0.2699, 0.2876]], "relaxed_in": "r²SCAN+U (U = 1 eV on Ce)", "starting_structure": "a guess, made by putting other elements into another crystal's structure, with its cell estimated from like compounds, by learned potentials and a fit to DFT's volumes"}, "values": {"electron_mass_mₑ": 0.79, "electron_masses_by_direction_mₑ": {"at 3° from the normal to the bc plane": 1.1, "across that direction": 0.68}, "electron_density_of_states_mass_mₑ": 1.2, "effective_density_of_conduction_states_at_300_K_per_cm3": 3.2e+19, "conduction_bottom_at": "zone-boundary point k = (1, 0, 0)", "distance_to_the_next_conduction_band_of_its_spin_eV": 0.58, "distance_to_the_conduction_bottom_of_the_other_spin_eV": 0.06, "hole_mass_mₑ": "over 50", "hole_masses_by_direction_mₑ": {"along b": "over 50", "at 10° from the normal to the bc plane": "over 50", "at 10° from c": "over 50"}, "hole_density_of_states_mass_mₑ": 33, "effective_density_of_valence_states_at_300_K_per_cm3": 4.8e+21, "valence_top_at": "near k = (0.71, 0.26, 0.23)", "distance_to_the_next_valence_band_of_its_spin_eV": "over 3", "distance_to_the_valence_top_of_the_other_spin_eV": "over 3"}, "ground_state": {"method": "r²SCAN+U", "program": "dft", "energy_above_hull_meV_per_atom": 0, "magnetic_order": "ferromagnetic", "kind_of_order_is_decided_in_this_method": false}, "notes_on_the_results": {"notes": ["The valence band comes within 0.02 eV of its top at the zone-boundary point k = (1, 0, 0) too.", "Holes, whose edge lies at a point near k = (0.71, 0.26, 0.23): 690 mₑ along b, 720 at 10° from the normal to the bc plane and 770 at 10° from c, with a harmonic mean of 730. Their band comes within 0.02 eV of that edge at the zone-boundary point k = (1, 0, 0), where the gap counts as direct. Their density-of-states mass, that of one band with both spins which would hold as many carriers as all their valleys do, is 33.1 mₑ. At the edge's own wavevector, the next band of its spin lies 3.17 eV lower. Among the states within 0.1 eV of the edge, that vertical distance falls to about 3.04 eV. The other spin's edge lies about 3.05 eV lower.", "The gap of these bands, 0.47 eV, is well under HSE06's, 1.97, so their edges may be other states than the real ones, or have other shapes.", "The conduction band may be cerium's 4f, which r²SCAN misplaces.", "The remaining notes are on the crystal's structure and ground state.", "The magnetic order is undecided, since the lowest states are too close to rank with confidence."], "on_the_method": {"known_error": "We have no test on magnets or on bands as narrow as its holes', whose masses depend strongly on the functional and the U, and whose real carriers often hop as small polarons."}}, "run_times": {"this_property": ["r²SCAN+U single point with band energies, 6 runs (10 atoms, 6×6×6 k-mesh, spin-polarised): from 36 s (bands at 88 k-points) to 82 s (bands at 301 k-points) on 16 vCPUs (Intel Xeon), summing to 6.0 min.", "BoltzTraP2, band interpolation and Boltzmann transport (10 atoms, 7 bands, 613 irreducible k-points): 8 s on 4 vCPUs (Intel Xeon).", "Together these used 96 vCPU-minutes."]}}